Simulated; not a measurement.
{"material": "amorphous Si₄₁N₃₀C₂₉ at 2.625 g/cm³", "family": "covalent amorphous films", "design": {"base": "Si", "second": "C", "second_percent": 29, "third": "N", "third_percent": 30, "fourth": null, "fourth_percent": 0, "packing": 91}, "nominal_atomic_percent": {"C": 29.0, "N": 30.0, "Si": 41.0}, "method": "One cell of this glass, which learned potentials quenched from the melt and DFT then relaxed. One cell's values scatter about the glass's. Springs hindered gas molecules from forming while it was hot, and where there is Si they also hinder any O from bonding to C or H. The density is an input. So fast a quench leaves far more dangling bonds than a real film has, and the composition may really crystallise or unmix. VASP then calculated the cells in r²SCAN+rVV10 at one k-point, without spin. A cell counts as relaxed if no force is over 0.15 eV/Å. A learned potential proposes how the ions follow a strain or a field, and directions in which it slides are pinned. That can leave one cell's modulus a fifth too high. The moduli are Voigt's averages, an upper bound. Neighbours are counted within 0.4 Å of the sum of their covalent radii but not across four-membered rings, and their means are over the atoms other than hydrogen. The mean bond length averages each kind of bond's median, and leaves out bonds to hydrogen. The formation energy is from the elements' crystals and molecules, whose runs had their own cutoff and k-meshes, with no correction. The electrons' responses are plain r²SCAN's. The spectrum is of independent electrons on a finer mesh, with the empty bands raised by HSE06's shift. The index is at 633 nm, from ε∞ in a finite field, with that spectrum's dispersion. A defect's absorption can pull a cell's index below √ε∞.", "check_against_measurements": {"summary": "Against measurements on deposited films, at their measured densities, this method's mean error, and its root-mean-square error in a change, were: Young's modulus 15% high and 31% (9 cases, and 4 with no value); index 31% high and 76% (10 cases, and 7 with no value); dielectric constant κ 4% low and 23% (13 cases, and 1 with no value). Over amorphous materials of all sorts, they were 1% high and 2% for 50 bond lengths, and 1% high and 13% for 53 coordination numbers. The index did no better than predicting no change. No formation energy or thermal conductivity was compared.", "properties": {"Young's modulus": {"bar": "missed, with an error in a change of 31%, against a bar of 22% and 143% for predicting no change", "least_change_taken_as_resolved": "37%"}, "dielectric constant κ": {"bar": "missed, with an error in a change of 23%, against a bar of 15% and 40% for predicting no change", "least_change_taken_as_resolved": "27%"}, "mean bond length": {"bar": "missed, with an error in a change of 2.7% among films, against a bar of 2% and 22% for predicting no change", "least_change_taken_as_resolved": "4%"}, "mean coordination number": {"bar": "missed, with an error in a change of 13% (15% among films), against a bar of 10% and 69% for predicting no change", "least_change_taken_as_resolved": "17%"}}, "failed": {"refractive index": "an error in a change of 76%, against a bar of 3.5% and 18% for predicting no change"}}, "atoms_in_the_cell": {"C": 29, "N": 30, "Si": 41}, "density_g_per_cm3": 2.625, "youngs_modulus_gpa": 227.508, "mean_coordination": 3.48, "mean_bond_length_angstrom": 1.797, "formation_energy_ev_per_atom": -0.318, "pressure_gpa": -6.393, "bulk_modulus_gpa": 136.728, "shear_modulus_gpa": 93.037, "electronic_dielectric_constant": 5.884, "hse06_gap_between_levels_at_gamma_ev": 1.804, "failures": [], "structure_from_the_learned_potential": {"cubic_cell_side_angstrom": 10.669, "positions_angstrom": {"C": [[10.101, 3.193, 4.836], [1.762, 4.087, 1.628], [9.37, 9.306, 1.484], [8.385, 9.697, 8.798], [9.439, 5.643, 9.69], [6.161, 0.378, 9.695], [6.715, 5.594, 5.452], [1.654, 2.651, 1.277], [8.511, 2.632, 10.542], [3.312, 2.436, 3.532], [0.215, 2.523, 1.672], [4.879, 0.223, 8.727], [1.21, 5.261, 4.39], [4.247, 4.392, 5.906], [8.162, 8.971, 7.709], [5.404, 5.646, 10.498], [6.311, 10.616, 3.318], [8.105, 5.823, 9.99], [7.88, 8.325, 6.637], [0.089, 10.161, 7.142], [2.465, 5.071, 0.755], [4.166, 5.117, 3.098], [8.304, 9.553, 0.929], [7.299, 3.043, 10.448], [8.644, 3.274, 5.544], [0.216, 4.102, 1.783], [5.966, 6.809, 4.93], [6.411, 9.409, 3.447], [1.61, 5.493, 10.295]], "N": [[6.247, 8.076, 10.187], [8.401, 1.988, 3.059], [10.663, 0.56, 10.143], [2.692, 10.345, 4.635], [2.005, 0.067, 1.811], [3.436, 7.912, 9.514], [5.357, 6.826, 7.655], [4.135, 1.465, 6.257], [8.68, 4.824, 3.208], [9.337, 5.942, 6.677], [2.639, 9.078, 7.212], [10.114, 6.65, 1.692], [6.892, 0.961, 6.871], [0.746, 7.301, 8.308], [8.994, 1.567, 8.107], [7.17, 6.914, 2.084], [8.622, 7.456, 4.075], [5.074, 9.407, 6.166], [0.11, 0.319, 4.02], [2.522, 10.64, 9.691], [2.934, 2.829, 8.64], [6.826, 4.342, 7.803], [6.229, 2.98, 3.569], [1.958, 2.557, 5.966], [0.313, 7.831, 5.671], [0.736, 4.415, 7.589], [1.121, 8.37, 3.121], [1.082, 8.521, 0.226], [3.086, 7.517, 4.911], [4.202, 1.748, 0.478]], "Si": [[5.644, 5.204, 6.846], [8.466, 1.649, 6.387], [6.804, 4.639, 9.504], [1.345, 10.272, 0.185], [9.962, 0.175, 8.596], [1.775, 7.302, 9.74], [10.418, 5.833, 8.03], [1.402, 7.201, 4.467], [3.37, 2.945, 6.889], [2.914, 1.391, 5.016], [7.497, 0.774, 8.455], [10.543, 5.444, 0.473], [10.347, 2.228, 10.577], [1.507, 10.063, 3.367], [3.419, 9.514, 8.747], [4.16, 5.307, 1.195], [6.777, 1.562, 2.67], [6.012, 7.935, 6.427], [6.873, 6.7, 0.418], [3.414, 9.095, 5.682], [6.919, 7.693, 3.631], [1.421, 3.756, 9.1], [10.184, 0.269, 5.678], [9.252, 7.392, 5.684], [4.982, 7.134, 9.347], [3.54, 1.377, 9.529], [4.21, 6.196, 4.641], [5.282, 0.363, 6.873], [5.958, 1.656, 0.438], [10.082, 1.79, 3.322], [8.716, 6.417, 2.681], [10.37, 4.528, 3.527], [2.995, 1.595, 1.785], [7.139, 9.518, 10.191], [4.749, 3.591, 4.106], [0.948, 8.58, 7.128], [2.49, 4.265, 3.317], [0.84, 3.85, 5.883], [7.834, 3.483, 3.905], [0.174, 8.191, 1.678], [8.007, 4.839, 6.418]]}}, "structure_relaxed_by_dft": {"cubic_cell_side_angstrom": 10.669, "positions_angstrom": {"C": [[10.04, 3.16, 4.811], [1.76, 4.133, 1.608], [9.361, 9.225, 1.497], [8.33, 9.736, 8.827], [9.457, 5.611, 9.694], [6.107, 0.34, 9.704], [6.796, 5.495, 5.355], [1.632, 2.751, 0.961], [8.242, 2.443, 10.5], [3.289, 2.4, 3.446], [0.266, 2.565, 1.585], [4.837, 0.179, 8.709], [1.196, 5.23, 4.4], [4.281, 4.364, 5.848], [8.155, 8.993, 7.749], [5.39, 5.641, 10.464], [6.504, 0.055, 3.357], [8.116, 5.8, 10.011], [7.902, 8.342, 6.663], [0.072, 10.191, 7.253], [2.48, 5.146, 0.786], [4.18, 5.092, 3.109], [8.282, 9.478, 0.963], [7.074, 3.041, 10.377], [8.607, 3.303, 5.509], [0.195, 4.101, 1.776], [6.006, 6.81, 4.929], [6.49, 9.508, 3.496], [1.676, 5.525, 10.281]], "N": [[6.247, 8.049, 10.178], [8.705, 1.619, 2.386], [10.477, 0.504, 10.343], [2.73, 10.316, 4.606], [1.933, 0.105, 1.807], [3.454, 7.937, 9.49], [5.396, 6.782, 7.615], [4.171, 1.456, 6.192], [8.664, 4.893, 3.225], [9.401, 5.961, 6.705], [2.634, 9.1, 7.189], [10.144, 6.628, 1.681], [6.883, 0.989, 6.911], [0.772, 7.3, 8.325], [8.983, 1.631, 8.12], [7.166, 6.969, 2.092], [8.64, 7.493, 4.083], [5.09, 9.393, 6.146], [0.162, 0.321, 4.096], [2.41, 0.002, 9.629], [3.083, 2.862, 8.59], [6.863, 4.375, 7.786], [6.375, 3.03, 3.519], [1.979, 2.533, 5.931], [0.328, 7.876, 5.679], [0.814, 4.386, 7.636], [1.136, 8.356, 3.119], [1.105, 8.529, 0.234], [3.109, 7.485, 4.919], [4.165, 1.677, 0.462]], "Si": [[5.664, 5.162, 6.798], [8.433, 1.69, 6.417], [6.782, 4.658, 9.516], [1.285, 10.297, 0.192], [9.933, 0.273, 8.685], [1.803, 7.325, 9.759], [10.472, 5.812, 8.071], [1.416, 7.188, 4.471], [3.419, 2.936, 6.825], [2.933, 1.366, 4.966], [7.479, 0.826, 8.527], [10.559, 5.406, 0.458], [9.559, 1.663, 0.73], [1.519, 10.052, 3.368], [3.387, 9.53, 8.729], [4.172, 5.316, 1.186], [6.961, 1.636, 2.566], [6.037, 7.944, 6.426], [6.876, 6.678, 0.421], [3.426, 9.071, 5.67], [6.937, 7.762, 3.635], [1.688, 3.864, 9.159], [10.235, 0.313, 5.754], [9.279, 7.424, 5.699], [4.992, 7.12, 9.337], [3.526, 1.362, 9.51], [4.234, 6.156, 4.648], [5.29, 0.354, 6.863], [5.922, 1.655, 0.404], [10.178, 1.796, 3.341], [8.732, 6.482, 2.656], [10.324, 4.504, 3.51], [2.903, 1.646, 1.68], [7.106, 9.501, 10.228], [4.763, 3.512, 3.989], [0.948, 8.6, 7.162], [2.487, 4.24, 3.293], [0.839, 3.822, 5.879], [7.488, 4.153, 4.245], [0.204, 8.165, 1.669], [8.102, 4.842, 6.563]]}}, "run_times": ["melt and quenches on learned NEPs in LAMMPS, and an anneal on PET-MAD-S 1.6, 6 runs (100 atoms): 2,504 to 2,567 s each on 4 vCPUs (Intel Xeon).", "r²SCAN+rVV10 relaxation in VASP, 6 runs (100 atoms): 392 to 2,098 s each on 16 vCPUs (AMD EPYC, Intel Xeon).", "r²SCAN response to a field in VASP, with no result, 3 runs: 55 to 81 s each on 16 vCPUs (AMD EPYC, Intel Xeon).", "r²SCAN+rVV10 elastic constants in VASP, 6 runs (100 atoms): 681 to 1,003 s each on 16 vCPUs (AMD EPYC, Intel Xeon).", "HSE06 levels in VASP, 4 runs (100 atoms): 83 to 615 s each on 16 vCPUs (Intel Xeon).", "r²SCAN optical spectrum in VASP, 4 runs (100 atoms): 506 to 806 s each on 16 vCPUs (AMD EPYC, Intel Xeon).", "r²SCAN response to a field in VASP (100 atoms): 2,026 s on 16 vCPUs (AMD EPYC).", "r²SCAN+rVV10 force constants in VASP (100 atoms): 851 s on 16 vCPUs (AMD EPYC)."]}